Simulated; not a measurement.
{"formula": "CaFe2Sb2(PO4)6", "space_group": "R-3", "property": "effective masses", "method": {"name": "r²SCAN+U without spin–orbit coupling or phonons, as the bare bands' conductivity masses, averaged over each edge's carriers at 300 K", "program": "The DFT code and BoltzTraP2 26.3.1"}, "notes": ["A carrier's mass is the harmonic mean over directions.", "The distance to the next band is the least at one k-point, among the states within 0.1 eV of the edge.", "The moments are held in their order, which a real crystal may have lost at 300 K. Another order, even of nearly the same energy, can halve or double a heavy mass.", "These masses can depend strongly on the U, and with the same U two codes differed by a quarter in one of our tests. Real carriers in such a crystal may hop as small polarons, which are left out.", "Coordinates of k are in the reciprocal axes of the conventional cell.", "The remaining notes are on the crystal's structure and ground state.", "In our tests on oxides, the gap in r²SCAN with a U missed measured ones by 0.5 eV on average, and was about as often too wide as too narrow.", "r²SCAN+U can choose the wrong magnetic order, or give one to a crystal that really has none."], "caution": "Some of these results are doubtful; see the notes after them.", "values": {"electron_mass_mₑ": 37, "electron_masses_by_direction_mₑ": {"in the ab plane": 41, "along c": 32}, "electron_density_of_states_mass_mₑ": 18, "effective_density_of_conduction_states_at_300_K_per_cm3": 1.9e+21, "conduction_bottom_at": "zone-boundary point k = (0, 0.5, 1)", "distance_to_the_next_conduction_band_of_its_spin_eV": 0.0, "hole_mass_mₑ": 37, "hole_masses_by_direction_mₑ": {"in the ab plane": 37, "along c": 38}, "hole_density_of_states_mass_mₑ": 23, "effective_density_of_valence_states_at_300_K_per_cm3": 2.7e+21, "valence_top_at": "near k = (0.5, −0.2, 0.7)", "distance_to_the_next_valence_band_of_its_spin_eV": 0.0}, "structure": {"cell": {"a": 8.283, "c": 22.412}, "sites": [["Ca", "3a", 0, 0, 0], ["Fe", "6c", 0, 0, 0.147], ["Sb", "6c", 0, 0, 0.351], ["P", "18f", 0.0028, 0.2924, 0.7498], ["O", "18f", 0.0087, 0.8055, 0.1928], ["O", "18f", 0.0337, 0.1985, 0.0843], ["O", "18f", 0.0828, 0.2255, 0.6978], ["O", "18f", 0.0873, 0.2219, 0.4008]], "relaxed_in": "r²SCAN+U (U = 2.5 eV on Fe)", "starting_structure": "a calculated one from the Materials Project"}, "ground_state": {"method": "r²SCAN+U", "program": "dft", "energy_above_hull_meV_per_atom": 0, "magnetic_order": "antiferromagnetic"}, "notes_on_the_results": {"on_the_method": {"known_error": "We have no test on magnets or on bands as narrow as its electrons' and holes', whose masses depend strongly on the functional and the U, and whose real carriers often hop as small polarons."}}, "run_times": {"this_property": ["r²SCAN+U single point with band energies, 5 runs (35 atoms, 98 k-points, spin-polarised): from 34 s (bands at 1 k-point) to 4.0 min (bands at 320 k-points) on 16 vCPUs (AMD EPYC), summing to 12 min.", "BoltzTraP2, band interpolation and Boltzmann transport (35 atoms, 26 bands, 113 irreducible k-points): 6 s on 4 vCPUs (Intel Xeon).", "Together these used 3.1 vCPU-hours."]}}